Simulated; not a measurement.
{"formula": "Mg2Cd3Se5", "space_group": "I-4m2", "property": "point defect", "of": {"defect": "N on Se's site", "site": ["Se", "4f", 0, 0.5, 0.6466]}, "method": {"name": "HSE06 supercell at one k-point, with the atoms held where r²SCAN+rVV10 left them after a search in PBEsol, and corrected for its size", "program": "VASP 6.6.1, with our DFT code for the band gap and the permittivities, and pydefect 0.10.1 for the correction", "known_error": "Only two deep acceptors' levels were checked, which were 0.06 and 0.13 eV deeper than measured; it binds localised holes less deeply than our study in r²SCAN, by up to 2 eV in the widest gaps."}, "notes": ["Charges from +3 to −1 were calculated, in a supercell of 50 atoms whose images lie 9.6 Å apart. There, at one mean-value k-point, away from Γ, VASP relaxed 22 defect structures with PBEsol, and then, with r²SCAN+rVV10, the best at each charge that the defect held. A relaxation stops, often at its first step in the second functional, once it is predicted to gain under 4 meV more in the first or 8 meV in the second, and that gain is counted. One that runs out of steps may have up to 50 meV left. The size correction (after Kumagai and Oba) uses a static permittivity of 8.2 to 8.4 by axis. Of three sites it is on the one that is lowest at a charge of −1, by 0.02 and 0.52 eV in PBEsol. Its other charges were started only there, and on another site its levels may differ.", "VASP then ran HSE06 on six of the defect's structures and on the perfect cell, with the atoms held. Those are the states that were stable in r²SCAN or might become so, and the hybrid hasn't tested any other charge. The valence-band top is the perfect cell's highest level, moved by r²SCAN's step from its k-point to the true top, and the gap of 2.3 eV is HSE06's by our DFT code.", "Only the nearest neighbours are listed, so longer bonds may be left out.", "The remaining notes are on the crystal's structure and ground state.", "The gap in r²SCAN+rVV10 is typically 20 to 30% too narrow, by our tests."], "caution": "Some of these results are doubtful; see the notes after them.", "structure": {"cell": {"a": 4.272, "c": 30.034}, "sites": [["Mg", "4e", 0, 0, 0.4008], ["Cd", "2a", 0, 0, 0], ["Cd", "4e", 0, 0, 0.1984], ["Se", "2c", 0, 0.5, 0.25], ["Se", "4f", 0, 0.5, 0.0518], ["Se", "4f", 0, 0.5, 0.6466]], "relaxed_in": "r²SCAN+rVV10", "starting_structure": "a calculated one, made by putting other elements into a structure from the Materials Project or the Crystallography Open Database and relaxing it with the learned potential PET-OMat"}, "values": {"host_band_gap_eV": 2.25, "stable_charges": [3, 1, -1], "further_charges_may_be_stable": true, "transition_levels": [{"charges": "+3/+1", "above_valence_band_eV": 0.03, "below_conduction_band_eV": 2.22}, {"charges": "+1/-1", "above_valence_band_eV": 0.41, "below_conduction_band_eV": 1.84}]}, "ground_state": {"method": "r²SCAN+rVV10", "program": "our DFT code", "energy_above_hull_meV_per_atom": 12, "magnetic_order": "none"}, "notes_on_the_results": {"notes": ["As the Fermi level rises through the gap, the defect's charge goes from +3 to +1, then −1. (+3/+1) lies 0.03 eV above the valence-band top and 2.22 eV below the conduction-band bottom. It takes more than one electron at once, but there the charge +2 lies 0.01 eV higher, so near that a negative U isn't shown. (+1/−1) lies 0.41 eV above the valence-band top and 1.84 eV below the conduction-band bottom. It takes more than one electron at once, but there the charge 0 lies 0.10 eV higher, so near that a negative U isn't shown.", "Counting from the valence-band top, the study from r²SCAN+rVV10's energies, in the same gap, has (0/−1) at 0.44 eV. That study's energy at a charge of 0 isn't plain r²SCAN's, whose self-interaction tends to spread a carrier. The trapped hole's energy is taken from its orbital, as calculated in the same structure without that carrier.", "At a charge of −1, it has 2 Mg at 2.02 Å and 2 Cd at 2.18 Å, where Se had 2 Mg at 2.57 Å and 2 Cd at 2.64 Å. At a charge of +1, it has 1 Se at 1.98 Å, 2 Mg at 2.05 to 2.08 Å and 1 Cd at 2.25 Å, where Se had 2 Mg at 2.57 Å and 2 Cd at 2.64 Å (of which 1 Cd is now 4.52 Å away), and lies 1.2 Å off the site, and one Se atom has moved 1.1 Å towards the defect's site. At a charge of +3, it has 1 Se at 1.87 Å, 2 Mg at 2.05 to 2.10 Å and 1 Cd at 2.31 Å, where Se had 2 Mg at 2.57 Å and 2 Cd at 2.64 Å (of which 1 Cd is now 4.47 Å away), and lies 1.1 Å off the site, and one Se atom has moved 1.9 Å towards the defect's site, and two Se have formed a bond of 2.44 Å.", "With self-interaction taken out, the study in r²SCAN traps a hole 0.44 eV from the valence-band top, at a charge of 0. Methods can differ by half an eV or more on such a carrier, even on one structure.", "That near the valence-band top, and at so high a charge, (+3/+1) may not lie in the gap at all, given the error of the correction for the cell's size.", "No starting structure put a second hole into the first one's distortion, so a state with two may lie lower than any here, which would deepen its level or add one."]}, "run_times": {"this_property": ["Our DFT code, r²SCAN single point, 2 runs (10 atoms): 13 s (49 k-points) and 19 s (144 k-points) on 4 vCPUs (AMD EPYC).", "Our DFT code, r²SCAN single point with band energies, 2 runs (10 atoms, 49 k-points): 12 s (bands at 3 k-points) and 20 s (bands at 33 k-points) on 4 vCPUs (AMD EPYC).", "Our DFT code, HSE06 single point (10 atoms, 49 k-points): 53 s on 16 vCPUs (AMD EPYC).", "Our DFT code, r²SCAN single point with band energies (10 atoms, 81 k-points, bands at 4 k-points): 10 s on 4 vCPUs (Intel Xeon 6975P-C).", "Our DFT code, r²SCAN DFPT Γ-point phonons, permittivity and Born charges with their ground state (10 atoms, 81 k-points, further k-points of its own for the field's response): 3.2 min on 4 vCPUs (Intel Xeon 6975P-C).", "pydefect, finite-size charge corrections, 36 runs: 2 to 4 s each on 4 vCPUs (AMD EPYC), summing to 80 s.", "Its runs, timed or not, include those on the perfect crystal, and the semilocal search for the defect's structures."]}}